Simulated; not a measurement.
{"formula": "NbMn2Pt", "space_group": "P4/mmm", "property": "optical response and colour of a metal", "method": {"name": "r²SCAN", "program": "dft", "known_error": "In our tests on 21 metals, its reflectance near 633 nm missed the measured one by 4 percentage points in the median, but by 19 to 28 in copper, TiN and AuAl₂, and in an earlier test by 38 in VN."}, "notes": ["The spectrum is that of independent particles, without local fields or spin–orbit coupling. The free electrons' damping isn't calculated, but taken as 0.1 eV. The transitions between bands are smeared by 0.1 eV, and their lifetimes, which would smooth peaks and dips, are left out.", "A reflectance is a flat surface's at normal incidence, and the colour is that of its mirror reflection in daylight. They and ε are means over polarisations. The film is free-standing and has that mean ε, and the sunlight is AM1.5G. The sphere is far smaller than the wavelength, and a value for a range is a mean over photon energy. The dip is the lowest clear local minimum from 390 to 750 nm, and its place is only rough.", "These are the figures of the magnetic order that is given, and can change much with that order. The plasma energy and colour can be far off if the moments are false.", "The lowest plasmon is taken as the first energy at which ε₁ rises through zero with an ε₂ under 2, or under 5 if that zero is sharp. The strongest peak of energy loss can lie far higher. Over 8 eV ε₁ often grazes zero, so the plasmon can be many eV wide, and another zero could have counted. Its energy hasn't been tested against measurement.", "The remaining notes are on the crystal's structure and ground state.", "r²SCAN can give a metal moments that are too large, or that the real one lacks, and can choose the wrong order.", "r²SCAN's large moments on Mn made several metals' volumes over 5% too large in our tests."], "values": {"unscreened_plasma_energy_of_free_electrons_eV": 3.9, "least_unscreened_plasma_energy_over_polarisations_eV": 3.6, "polarisation_of_plasmon_and_onset": "along c", "lowest_plasmon_eV": 13.22, "interband_onset_eV": null, "reflectance_percent": {"450 nm": 57, "550 nm": 57, "633 nm": 57, "650 nm": 57}, "permittivity_at_633_nm": {"ε1": 6.4, "ε2": 29}, "dip_in_reflectance": {"wavelength_nm": 400, "reflectance_percent": 53}, "interband_ε2": {"0.5 eV": 19, "0.75 eV": 21, "1 eV": 29, "1.25 eV": 37, "1.5 eV": 37, "2 eV": 29, "3 eV": 20, "5 eV": 9.3}, "colour_CIELAB": {"L*": 80, "a*": -1, "b*": 0, "C*": 1}, "sunlight_absorbed_by_an_opaque_piece_percent": 42, "daylight_through_a_10_nm_film_percent": 15, "width_of_hyperbolic_range_eV": 0.0, "absorption_of_a_small_sphere_in_water_um2_per_um3": {"400 to 700 nm": 10, "700 to 1350 nm": 3.2}, "mean_interband_ε2_from_800_to_2500_nm": 29}, "structure": {"cell": {"a": 4.169, "c": 3.449}, "sites": [["Nb", "1a", 0, 0, 0], ["Mn", "2e", 0, 0.5, 0.5], ["Pt", "1c", 0.5, 0.5, 0]], "relaxed_in": "r²SCAN", "starting_structure": "a calculated one from the Alexandria database"}, "ground_state": {"method": "r²SCAN", "program": "dft", "energy_above_hull_meV_per_atom": 75, "magnetic_order": "ferrimagnetic"}, "notes_on_the_results": {"notes": ["The free electrons' plasma energy is 3.90 eV (3.6 across c and 4.4 along c). The plasmon is given for light polarised along c, where the crystal conducts best. That polarisation's ε₁ first rises through zero at 0.72 eV, but with an ε₂ of 17 that is too damped to count as a plasmon. The lowest zero that is sharp, or has little loss, is the plasmon at 13.22 eV.", "Up to 8 eV, the mean ε₂ of the transitions between bands has a local peak of 39 at 1.4 eV. For light polarised along c, the ε₂ of the transitions between bands is already over 1 at 0.3 eV, the lowest energy that is looked at, so no onset is given. A clear window, in which it stays under 1 just above the plasmon, is looked for only where the plasmon lies under 5 eV.", "The absorption of a small sphere of it in water has no strong, clear peak between 0.5 and 5 eV, but rises to 56 μm² per μm³ by 5 eV. The sphere's plasmon needs ε₁ near −3.5 and a small ε₂.", "From 2.39 eV to 2.79 eV, ε₁ is negative for one polarisation and positive for another, and that is the widest of several such stretches. But to count as hyperbolic it has to be larger in size than ε₂ in both, and no such range is 0.05 eV wide. Within that stretch it comes nearest at 2.54 eV, where ε is −2.7 + 24i across c and 3.5 + 30i along c."]}, "run_times": {"this_property": ["r²SCAN single point with independent-particle optics (4 atoms, 3,328 k-points, 832-point k-mesh for the optics, 74 bands, k·p interpolation between the k-points, spin-polarised): 1.9 min on 4 vCPUs (AMD EPYC)."]}}